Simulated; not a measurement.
{"formula": "MgZnTi2O6", "space_group": "R3", "property": "effective masses", "method": {"name": "r²SCAN without spin–orbit coupling or phonons, as the bare bands' conductivity masses, averaged over each edge's carriers at 300 K", "program": "The DFT code and BoltzTraP2 26.3.1"}, "notes": ["A carrier's mass is the harmonic mean over directions.", "The distance to the next band is the least at one k-point, among the states within 0.1 eV of the edge.", "Coordinates of k are in the reciprocal axes of the conventional cell.", "The remaining notes are on the crystal's structure and ground state.", "In a wide-gap oxide of Ti, V, Nb, Ta, Mo or W, the gap in r²SCAN is typically 0 to 15% below the measured edge of absorption, by our tests."], "caution": "Some of these results are doubtful; see the notes after them.", "values": {"electron_mass_mₑ": 3.9, "electron_masses_by_direction_mₑ": {"in the ab plane": 3.0, "along c": 10}, "electron_density_of_states_mass_mₑ": 14, "effective_density_of_conduction_states_at_300_K_per_cm3": 1.3e+21, "conduction_bottom_at": "near k = (0.49, −0.39, 0.47)", "distance_to_the_next_conduction_band_eV": 0.07, "hole_mass_mₑ": 2.9, "hole_masses_by_direction_mₑ": {"in the ab plane": 3.1, "along c": 2.6}, "hole_density_of_states_mass_mₑ": 6.7, "effective_density_of_valence_states_at_300_K_per_cm3": 4.3e+20, "valence_top_at": "near k = (0, 0, 0.5)", "distance_to_the_next_valence_band_eV": 0.0}, "structure": {"cell": {"a": 5.06, "c": 13.89}, "sites": [["Mg", "3a", 0, 0, 0], ["Zn", "3a", 0, 0, 0.2847], ["Ti", "3a", 0, 0, 0.4995], ["Ti", "3a", 0, 0, 0.7895], ["O", "9b", 0.0167, 0.6482, 0.0669], ["O", "9b", 0.0399, 0.3506, 0.5592]], "relaxed_in": "r²SCAN", "starting_structure": "a calculated one from the Materials Project"}, "ground_state": {"method": "r²SCAN", "program": "dft", "energy_above_hull_meV_per_atom": 4, "magnetic_order": "none"}, "notes_on_the_results": {"on_the_method": {"known_error": "We have no test on bands as narrow as its electrons', whose masses depend strongly on the functional, and whose real carriers often hop as small polarons, while in our tests the holes' masses of nine semiconductors were 13% off HSE06's."}}, "run_times": {"this_property": ["r²SCAN single point with band energies, 2 runs (10 atoms, 98 k-points): 8 s (bands at 2 k-points) and 12 s (bands at 90 k-points) on 4 vCPUs (AMD EPYC).", "r²SCAN single point with band energies, 4 runs (10 atoms, 98 k-points): from 7 s (bands at 218 k-points) to 10 s (bands at 320 k-points) on 16 vCPUs (AMD EPYC), summing to 33 s.", "BoltzTraP2, band interpolation and Boltzmann transport (10 atoms, 6 bands, 569 irreducible k-points): 11 s on 4 vCPUs (Intel Xeon).", "Together these used 11 vCPU-minutes."]}}